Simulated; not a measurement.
{"formula": "Y4MgV3O12", "space_group": "P-1", "property": "surface energy and band edges", "of": {"face": "(1 0 0)", "terminations": ["O, with O at 0.09 Å and O at 0.54 Å beneath it as cut", "2 O, with O at 0.36 Å beneath it as cut"]}, "method": {"name": "r²SCAN+U (U = 1 eV on V) on a slab", "program": "dft"}, "notes": ["The cut breaks 14.1 Y–O (2.21 to 2.56 Å), 7.1 V–O (1.87 to 2.07 Å) and 2.4 Mg–O (2.08 Å) bonds per nm², for the two new faces together.", "The slab's two sides differ, so its energy and stress are their means, and any pair of numbers is in the order of the terminations.", "In the slab, the orbitals that have a U started from the crystal's own filling. The free atoms were slightly shaken. The outer ions' other fillings weren't searched, and one may lie lower.", "The slab is bare and stoichiometric. A learned potential (PET-OMat) chose its cut and starting positions, from which r²SCAN+U relaxed it, with its middle held.", "The remaining notes are on the crystal's structure and ground state.", "In our tests on oxides, the gap in r²SCAN with a U missed measured ones by 0.5 eV on average, and was about as often too wide as too narrow.", "r²SCAN+U can choose the wrong magnetic order, or give one to a crystal that really has none."], "caution": "Some of these results are doubtful; see the notes after them.", "structure": {"cell": {"a": 5.261, "b": 5.584, "c": 7.62, "alpha": 90.12, "beta": 89.83, "gamma": 91.22}, "sites": [["Y", "2i", 0.0254, 0.5736, 0.7508], ["Y", "2i", 0.4916, 0.0635, 0.7498], ["Mg", "1a", 0, 0, 0], ["V", "1b", 0, 0, 0.5], ["V", "1e", 0.5, 0.5, 0], ["V", "1h", 0.5, 0.5, 0.5], ["O", "2i", 0.1065, 0.0422, 0.2535], ["O", "2i", 0.1916, 0.3038, 0.558], ["O", "2i", 0.2088, 0.3161, 0.9464], ["O", "2i", 0.3145, 0.7988, 0.556], ["O", "2i", 0.3158, 0.7968, 0.943], ["O", "2i", 0.3841, 0.5414, 0.2451]], "relaxed_in": "r²SCAN+U (U = 1 eV on V)", "starting_structure": "a guess, made by putting other elements into another crystal's structure, and relaxing or resizing it with learned potentials", "slab": {"atoms": 80, "thickness_A": 10.5, "surface_cell": {"a": 7.62, "b": 11.17, "gamma": 89.9}}}, "values": {"mean_surface_energy_J_per_m2": null, "ionisation_energy_eV": null, "electron_affinity_eV": null}, "ground_state": {"method": "r²SCAN+U", "program": "dft", "energy_above_hull_meV_per_atom": 1, "magnetic_order": "antiferromagnetic"}, "notes_on_the_results": {"notes": ["Those differ slightly, which adds to the error of any difference between the runs, and can by itself fail a check.", "The slab, or the cell that it's set against, may not have kept the crystal's state of spins and orbitals, since the slab has under a quarter of that cell's gap. So its figures are unreliable, and none is given as a value."], "on_the_method": {"known_error": "None applies, since it gives no value."}}, "run_times": {"this_property": ["The learned potential PET-OMat, first guess at the structure, which DFT may not use (40 atoms): 9 s on 4 vCPUs (AMD EPYC).", "The learned potential PET-OMat, screening and relaxations of candidate slabs, 5 runs: from 1.7 min (at most 96 atoms, 1 face) to 12 min (at most 200 atoms, 8 faces) on 16 vCPUs (AMD EPYC), summing to 23 min.", "r²SCAN+U relaxation in a fixed cell, 8 runs (spin-polarised): from 4.7 min (40 atoms, 84 k-points, 6 steps) to 29 min (80 atoms, 20 k-points, cell with vacuum, 12 steps) on 16 vCPUs, summing to 93 min.", "r²SCAN+U single point, 17 runs (spin-polarised): from 47 s (40 atoms, 84 k-points) to 53 min (120 atoms, 16 k-points, cell with vacuum) on 16 vCPUs (Intel Xeon), summing to 3.5 h.", "r²SCAN+U single point, 2 runs (120 atoms, spin-polarised, cell with vacuum): 37 min (48 k-points) and 39 min (40 k-points) on 32 vCPUs (Intel Xeon).", "r²SCAN+U single point, out of memory (120 atoms, 56 k-points, spin-polarised, cell with vacuum): 7 s on 32 vCPUs (Intel Xeon).", "r²SCAN+U single point with band energies, 3 runs (spin-polarised): from 23 s (40 atoms, 16 k-points, bands at 1 k-point) to 10 min (120 atoms, 16 k-points, bands at 20 k-points, cell with vacuum) on 16 vCPUs (Intel Xeon), summing to 11 min.", "HSE06 single point (40 atoms, 16 k-points, spin-polarised): 1.8 min on 16 vCPUs (AMD EPYC).", "HSE06 single point, with its SCF unconverged (80 atoms, 9 k-points, spin-polarised, cell with vacuum): 21 min on 32 vCPUs (Intel Xeon).", "HSE06 single point (80 atoms, 9 k-points, spin-polarised, cell with vacuum): 3.8 h on 32 vCPUs (Intel Xeon).", "r²SCAN+U relaxation in a fixed cell (80 atoms, 6 k-points, spin-polarised, cell with vacuum, 11 steps): 98 min on 16 vCPUs (Intel Xeon).", "Together these used 290 vCPU-hours.", "These runs were for 6 cuts of its faces together."]}}